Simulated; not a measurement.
{"material": "amorphous Si₀.₇Tm₀.₃O₁.₈₅ on GaN", "family": "amorphous insulators on GaN and silicon carbide", "design": {"channel": "GaN", "host": "Si", "guest": "Tm", "share": 0.3, "nitrogen": 0}, "what": "one periodic stack of amorphous Si₀.₇Tm₀.₃O₁.₈₅ and GaN(0001), with two interfaces", "formula": "Ga120Tm12H18N120O83Si28", "method": "Quenched from the melt with the learned potential PET-MAD, and partly relaxed in r²SCAN (our DFT code) with the channel's inner planes held. The barriers use this stack's line-up, HSE06 edges for the channel, and dielectric-dependent PBE0 edges for the vibrating glass. The channel is two mirrored halves, whose backs are capped with hydrogen and face each other across a gap.", "check_against_measurements": {"summary": "Barriers for holes were compared with 18 photoemission values from three groups, mostly of simple oxides on GaN. A change of insulator within one group's values was 0.63 eV off, against 1.03 eV for predicting no change, but among the metal oxides alone it was hardly better than predicting no change. Barriers for electrons failed the same check (1.6 eV off, no better than no change), and oxynitrides, the interface's own dipole and the other properties are unchecked.", "properties": {"barrier for holes": {"bar": "missed, with an error in a change of 0.63 eV, where 0.5 was allowed and predicting no change gives 1.03", "least_change_taken_as_resolved": "0.65 eV"}}, "failed": {"barrier for electrons": "an error in a change of 1.63 eV, against a bar of 0.50 and 1.60 for predicting no change"}}, "known_limit": "Against 12 measured cases on GaN and SiC, ten of this method's conduction edges were within about 0.8 eV, as often high as low. MgO's was about 3 eV too low, and that of an oxide of Al and Ti 1.5 eV too high. So a change in the barrier for electrons between insulators was no better than predicting none. Where our DFT code holds a lanthanide's 4f shell in the core, it uses pslibrary's PAW files with an added f projector. That projector was set by agreement with VASP, so a repeat in VASP isn't wholly independent.", "caveats": ["The learned potential treated Tm as Lu. DFT has Tm with its 4f shell in the core, so the edges leave out any 4f levels.", "By our own rule, a cell is partly crystallised if its cations' strongest Bragg peak is over half a perfect crystal's. Glassy ones have 0.15 to 0.4 of it, and some lie between.", "The hybrid's gaps of these glasses can miss those of real films by about 2 eV either way. Silica's is 9.9 eV against a measured 8.9 (Afanas'ev and Stesmans, 2000), and MgO's barriers on GaN are 2.3 eV for holes and 0.1 for electrons, against a measured 1.2 and 2.8 (Supardan and colleagues, 2019)."], "against_photoemission": "This very pair wasn't compared. In the check's SiO₂ on GaN, the barrier for holes is within 0.1 eV of the median of 2 series of measurements (whose values span 1.2 eV). This design may miss by another amount.", "quench_ps": 13.8, "partly_crystallised": false, "strongest_bragg_peak_of_the_cations": 0.266, "barriers_ev": {"electrons": 3.826, "holes": 1.135}, "r2scan_gap_at_one_k_point_ev": 1.757, "largest_force_left_ev_angstrom": 0.047, "structure_from_learned_potential": {"lattice_angstrom": [[9.567, 5.524, 0.0], [-9.567, 5.524, 0.0], [0.0, 0.0, 47.98]], "sites_fractional": [["Ga", 0.0005, 0.502, 0.5857], ["Ga", 0.1693, 0.8405, 0.586], ["Ga", 0.9971, 0.0016, 0.5858], ["Ga", 0.16, 0.3299, 0.583], ["Ga", 0.3211, 0.6619, 0.5804], ["Ga", 0.3331, 0.168, 0.5814], ["Ga", 0.5006, 0.5045, 0.5859], ["Ga", 0.6654, 0.83, 0.5841], ["Ga", 0.4977, 0.0035, 0.5825], ["Ga", 0.6789, 0.3371, 0.5847], ["Ga", 0.832, 0.6664, 0.5866], ["Ga", 0.8271, 0.1633, 0.5817], ["N", 0.1632, 0.6739, 0.5703], ["N", 0.331, 0.0014, 0.5692], ["N", 0.1637, 0.1661, 0.5707], ["N", 0.3294, 0.4985, 0.5713], ["N", 0.4952, 0.8304, 0.5728], ["N", 0.5067, 0.338, 0.5731], ["N", 0.6645, 0.6656, 0.5711], ["N", 0.8299, 0.9982, 0.5703], ["N", 0.6645, 0.1662, 0.5695], ["N", 0.8394, 0.5064, 0.5707], ["N", 0.9997, 0.836, 0.5732], ["N", 0.9946, 0.3317, 0.5711], ["Ga", 0.165, 0.668, 0.53], ["Ga", 0.3322, 0.9991, 0.5296], ["Ga", 0.1653, 0.1657, 0.5302], ["Ga", 0.3335, 0.4993, 0.5302], ["Ga", 0.5005, 0.8337, 0.5305], ["Ga", 0.5022, 0.3348, 0.5312], ["Ga", 0.667, 0.6663, 0.5308], ["Ga", 0.8335, 0.9996, 0.5302], ["Ga", 0.6664, 0.1671, 0.5296], ["Ga", 0.8346, 0.5016, 0.5307], ["Ga", 0.9999, 0.8333, 0.5318], ["Ga", 0.9991, 0.3338, 0.5304], ["N", 0.0, 0.5, 0.5173], ["N", 0.1667, 0.8333, 0.5173], ["N", 0.0, 0.0, 0.5173], ["N", 0.1667, 0.3333, 0.5173], ["N", 0.3333, 0.6667, 0.5173], ["N", 0.3333, 0.1667, 0.5173], ["N", 0.5, 0.5, 0.5173], ["N", 0.6667, 0.8333, 0.5173], ["N", 0.5, 0.0, 0.5173], ["N", 0.6667, 0.3333, 0.5173], ["N", 0.8333, 0.6667, 0.5173], ["N", 0.8333, 0.1667, 0.5173], ["Ga", 0.0, 0.5, 0.4765], ["Ga", 0.1667, 0.8333, 0.4765], ["Ga", 0.0, 0.0, 0.4765], ["Ga", 0.1667, 0.3333, 0.4765], ["Ga", 0.3333, 0.6667, 0.4765], ["Ga", 0.3333, 0.1667, 0.4765], ["Ga", 0.5, 0.5, 0.4765], ["Ga", 0.6667, 0.8333, 0.4765], ["Ga", 0.5, 0.0, 0.4765], ["Ga", 0.6667, 0.3333, 0.4765], ["Ga", 0.8333, 0.6667, 0.4765], ["Ga", 0.8333, 0.1667, 0.4765], ["N", 0.1667, 0.6667, 0.4632], ["N", 0.3333, 1.0, 0.4632], ["N", 0.1667, 0.1667, 0.4632], ["N", 0.3333, 0.5, 0.4632], ["N", 0.5, 0.8333, 0.4632], ["N", 0.5, 0.3333, 0.4632], ["N", 0.6667, 0.6667, 0.4632], ["N", 0.8333, 1.0, 0.4632], ["N", 0.6667, 0.1667, 0.4632], ["N", 0.8333, 0.5, 0.4632], ["N", 0.0, 0.8333, 0.4632], ["N", 1.0, 0.3333, 0.4632], ["Ga", 0.1667, 0.6667, 0.4224], ["Ga", 0.3333, 1.0, 0.4224], ["Ga", 0.1667, 0.1667, 0.4224], ["Ga", 0.3333, 0.5, 0.4224], ["Ga", 0.5, 0.8333, 0.4224], ["Ga", 0.5, 0.3333, 0.4224], ["Ga", 0.6667, 0.6667, 0.4224], ["Ga", 0.8333, 1.0, 0.4224], ["Ga", 0.6667, 0.1667, 0.4224], ["Ga", 0.8333, 0.5, 0.4224], ["Ga", 0.0, 0.8333, 0.4224], ["Ga", 1.0, 0.3333, 0.4224], ["N", 0.0, 0.5, 0.409], ["N", 0.1667, 0.8333, 0.409], ["N", 0.0, 0.0, 0.409], ["N", 0.1667, 0.3333, 0.409], ["N", 0.3333, 0.6667, 0.409], ["N", 0.3333, 0.1667, 0.409], ["N", 0.5, 0.5, 0.409], ["N", 0.6667, 0.8333, 0.409], ["N", 0.5, 0.0, 0.409], ["N", 0.6667, 0.3333, 0.409], ["N", 0.8333, 0.6667, 0.409], ["N", 0.8333, 0.1667, 0.409], ["Ga", 0.0, 0.5, 0.3683], ["Ga", 0.1667, 0.8333, 0.3683], ["Ga", 0.0, 0.0, 0.3683], ["Ga", 0.1667, 0.3333, 0.3683], ["Ga", 0.3333, 0.6667, 0.3683], ["Ga", 0.3333, 0.1667, 0.3683], ["Ga", 0.5, 0.5, 0.3683], ["Ga", 0.6667, 0.8333, 0.3683], ["Ga", 0.5, 0.0, 0.3683], ["Ga", 0.6667, 0.3333, 0.3683], ["Ga", 0.8333, 0.6667, 0.3683], ["Ga", 0.8333, 0.1667, 0.3683], ["N", 0.1667, 0.6667, 0.3549], ["N", 0.3333, 1.0, 0.3549], ["N", 0.1667, 0.1667, 0.3549], ["N", 0.3333, 0.5, 0.3549], ["N", 0.5, 0.8333, 0.3549], ["N", 0.5, 0.3333, 0.3549], ["N", 0.6667, 0.6667, 0.3549], ["N", 0.8333, 1.0, 0.3549], ["N", 0.6667, 0.1667, 0.3549], ["N", 0.8333, 0.5, 0.3549], ["N", 0.0, 0.8333, 0.3549], ["N", 1.0, 0.3333, 0.3549], ["H", 0.3333, 1.0, 0.3337], ["H", 0.1667, 0.1667, 0.3337], ["H", 0.3333, 0.5, 0.3337], ["H", 0.5, 0.8333, 0.3337], ["H", 0.6667, 0.6667, 0.3337], ["H", 0.6667, 0.1667, 0.3337], ["H", 0.8333, 0.5, 0.3337], ["H", 0.0, 0.8333, 0.3337], ["H", 1.0, 0.3333, 0.3337], ["Ga", 0.9998, 0.5037, 0.9994], ["Ga", 0.1705, 0.8399, 0.0001], ["Ga", 0.9995, 0.0057, 0.0039], ["Ga", 0.1675, 0.3364, 0.0], ["Ga", 0.3388, 0.6762, 0.005], ["Ga", 0.3369, 0.1712, 0.0037], ["Ga", 0.5051, 0.5034, 0.9975], ["Ga", 0.6722, 0.8401, 0.9986], ["Ga", 0.4939, 0.9974, 0.9996], ["Ga", 0.6657, 0.339, 0.9989], ["Ga", 0.8357, 0.6682, 0.9996], ["Ga", 0.8303, 0.1739, 0.0011], ["N", 0.1693, 0.6721, 0.0134], ["N", 0.3318, 0.9997, 0.0151], ["N", 0.1667, 0.1697, 0.0142], ["N", 0.3373, 0.5055, 0.0118], ["N", 0.5078, 0.8375, 0.0144], ["N", 0.5023, 0.3412, 0.0144], ["N", 0.6703, 0.6725, 0.0119], ["N", 0.835, 0.0068, 0.014], ["N", 0.6588, 0.1678, 0.0127], ["N", 0.8348, 0.5023, 0.0139], ["N", 0.0034, 0.8398, 0.0131], ["N", 0.0016, 0.3388, 0.0129], ["Ga", 0.1659, 0.667, 0.0545], ["Ga", 0.3332, 0.9992, 0.0549], ["Ga", 0.1669, 0.1671, 0.055], ["Ga", 0.3348, 0.4998, 0.0539], ["Ga", 0.5025, 0.8351, 0.0548], ["Ga", 0.5019, 0.3355, 0.0543], ["Ga", 0.667, 0.6673, 0.0531], ["Ga", 0.8326, 0.0005, 0.0547], ["Ga", 0.6647, 0.1671, 0.0537], ["Ga", 0.8331, 0.4998, 0.054], ["Ga", 0.0004, 0.8334, 0.0544], ["Ga", 0.0002, 0.3343, 0.0539], ["N", 0.0, 0.5, 0.0675], ["N", 0.1667, 0.8333, 0.0675], ["N", 0.0, 0.0, 0.0675], ["N", 0.1667, 0.3333, 0.0675], ["N", 0.3333, 0.6667, 0.0675], ["N", 0.3333, 0.1667, 0.0675], ["N", 0.5, 0.5, 0.0675], ["N", 0.6667, 0.8333, 0.0675], ["N", 0.5, 0.0, 0.0675], ["N", 0.6667, 0.3333, 0.0675], ["N", 0.8333, 0.6667, 0.0675], ["N", 0.8333, 0.1667, 0.0675], ["Ga", 0.0, 0.5, 0.1083], ["Ga", 0.1667, 0.8333, 0.1083], ["Ga", 0.0, 0.0, 0.1083], ["Ga", 0.1667, 0.3333, 0.1083], ["Ga", 0.3333, 0.6667, 0.1083], ["Ga", 0.3333, 0.1667, 0.1083], ["Ga", 0.5, 0.5, 0.1083], ["Ga", 0.6667, 0.8333, 0.1083], ["Ga", 0.5, 0.0, 0.1083], ["Ga", 0.6667, 0.3333, 0.1083], ["Ga", 0.8333, 0.6667, 0.1083], ["Ga", 0.8333, 0.1667, 0.1083], ["N", 0.1667, 0.6667, 0.1216], ["N", 0.3333, 1.0, 0.1216], ["N", 0.1667, 0.1667, 0.1216], ["N", 0.3333, 0.5, 0.1216], ["N", 0.5, 0.8333, 0.1216], ["N", 0.5, 0.3333, 0.1216], ["N", 0.6667, 0.6667, 0.1216], ["N", 0.8333, 1.0, 0.1216], ["N", 0.6667, 0.1667, 0.1216], ["N", 0.8333, 0.5, 0.1216], ["N", 0.0, 0.8333, 0.1216], ["N", 1.0, 0.3333, 0.1216], ["Ga", 0.1667, 0.6667, 0.1624], ["Ga", 0.3333, 1.0, 0.1624], ["Ga", 0.1667, 0.1667, 0.1624], ["Ga", 0.3333, 0.5, 0.1624], ["Ga", 0.5, 0.8333, 0.1624], ["Ga", 0.5, 0.3333, 0.1624], ["Ga", 0.6667, 0.6667, 0.1624], ["Ga", 0.8333, 1.0, 0.1624], ["Ga", 0.6667, 0.1667, 0.1624], ["Ga", 0.8333, 0.5, 0.1624], ["Ga", 0.0, 0.8333, 0.1624], ["Ga", 1.0, 0.3333, 0.1624], ["N", 0.0, 0.5, 0.1757], ["N", 0.1667, 0.8333, 0.1757], ["N", 0.0, 0.0, 0.1757], ["N", 0.1667, 0.3333, 0.1757], ["N", 0.3333, 0.6667, 0.1757], ["N", 0.3333, 0.1667, 0.1757], ["N", 0.5, 0.5, 0.1757], ["N", 0.6667, 0.8333, 0.1757], ["N", 0.5, 0.0, 0.1757], ["N", 0.6667, 0.3333, 0.1757], ["N", 0.8333, 0.6667, 0.1757], ["N", 0.8333, 0.1667, 0.1757], ["Ga", 0.0, 0.5, 0.2165], ["Ga", 0.1667, 0.8333, 0.2165], ["Ga", 0.0, 0.0, 0.2165], ["Ga", 0.1667, 0.3333, 0.2165], ["Ga", 0.3333, 0.6667, 0.2165], ["Ga", 0.3333, 0.1667, 0.2165], ["Ga", 0.5, 0.5, 0.2165], ["Ga", 0.6667, 0.8333, 0.2165], ["Ga", 0.5, 0.0, 0.2165], ["Ga", 0.6667, 0.3333, 0.2165], ["Ga", 0.8333, 0.6667, 0.2165], ["Ga", 0.8333, 0.1667, 0.2165], ["N", 0.1667, 0.6667, 0.2299], ["N", 0.3333, 1.0, 0.2299], ["N", 0.1667, 0.1667, 0.2299], ["N", 0.3333, 0.5, 0.2299], ["N", 0.5, 0.8333, 0.2299], ["N", 0.5, 0.3333, 0.2299], ["N", 0.6667, 0.6667, 0.2299], ["N", 0.8333, 1.0, 0.2299], ["N", 0.6667, 0.1667, 0.2299], ["N", 0.8333, 0.5, 0.2299], ["N", 0.0, 0.8333, 0.2299], ["N", 1.0, 0.3333, 0.2299], ["H", 0.3333, 1.0, 0.2511], ["H", 0.1667, 0.1667, 0.2511], ["H", 0.3333, 0.5, 0.2511], ["H", 0.5, 0.8333, 0.2511], ["H", 0.6667, 0.6667, 0.2511], ["H", 0.6667, 0.1667, 0.2511], ["H", 0.8333, 0.5, 0.2511], ["H", 0.0, 0.8333, 0.2511], ["H", 1.0, 0.3333, 0.2511], ["O", 0.3153, 0.15, 0.6202], ["O", 0.4806, 0.5898, 0.7855], ["O", 0.9638, 0.6547, 0.7202], ["Si", 0.8008, 0.257, 0.6405], ["O", 0.2895, 0.7521, 0.9213], ["O", 0.0706, 0.2742, 0.9142], ["Tm", 0.3331, 0.3267, 0.6445], ["Si", 0.0037, 0.6683, 0.9494], ["O", 0.6842, 0.2127, 0.6646], ["Si", 0.5467, 0.2278, 0.669], ["Tm", 0.7859, 0.666, 0.7233], ["O", 0.3042, 0.1714, 0.8694], ["Si", 0.3505, 0.1557, 0.935], ["Si", 0.7156, 0.8606, 0.6876], ["O", 0.0182, 0.5418, 0.9622], ["O", 0.6523, 0.8985, 0.7723], ["O", 0.0553, 0.8658, 0.7972], ["Si", 0.7272, 0.9556, 0.8871], ["Tm", 0.3835, 0.5706, 0.6927], ["Si", 0.4483, 0.0858, 0.8001], ["O", 0.7645, 0.4449, 0.743], ["O", 0.1087, 0.4773, 0.8845], ["O", 0.1006, 0.0684, 0.8352], ["Si", 0.4926, 0.8179, 0.8504], ["O", 0.3444, 0.4593, 0.9021], ["Si", 0.7299, 0.0059, 0.7465], ["O", 0.5285, 0.1605, 0.8654], ["O", 0.6067, 0.1346, 0.8151], ["O", 0.7976, 0.998, 0.6674], ["O", 0.5304, 0.5064, 0.9598], ["O", 0.4757, 0.5131, 0.6239], ["Tm", 0.897, 0.2723, 0.8888], ["O", 0.1565, 0.8181, 0.9587], ["Si", 0.0338, 0.9966, 0.8062], ["O", 0.6676, 0.1068, 0.7405], ["O", 0.5871, 0.5321, 0.7008], ["O", 0.7119, 0.9018, 0.7196], ["O", 0.4503, 0.3499, 0.7412], ["O", 0.5612, 0.7478, 0.676], ["O", 0.9577, 0.3363, 0.6531], ["O", 0.4143, 0.9615, 0.7793], ["O", 0.2914, 0.5646, 0.7285], ["O", 0.6994, 0.8056, 0.8949], ["O", 0.6804, 0.3781, 0.9619], ["O", 0.7672, 0.0557, 0.9157], ["Tm", 0.2357, 0.7089, 0.88], ["Tm", 0.6621, 0.6136, 0.6512], ["Si", 0.9284, 0.7164, 0.7873], ["O", 0.343, 0.347, 0.6892], ["O", 0.601, 0.842, 0.8253], ["O", 0.9638, 0.0626, 0.9517], ["Tm", 0.414, 0.7759, 0.7904], ["O", 0.8398, 0.5907, 0.8691], ["Si", 0.9359, 0.54, 0.7438], ["O", 0.4754, 0.225, 0.7833], ["O", 0.5512, 0.3584, 0.6531], ["O", 0.9779, 0.6532, 0.9158], ["O", 0.5898, 0.9496, 0.8713], ["O", 0.3971, 0.0824, 0.664], ["O", 0.8539, 0.0622, 0.8672], ["O", 0.8007, 0.7754, 0.6852], ["Si", 0.2243, 0.2173, 0.8469], ["Si", 0.0171, 0.1985, 0.773], ["O", 0.2761, 0.9125, 0.8732], ["O", 0.8053, 0.6382, 0.6231], ["Si", 0.8291, 0.536, 0.9012], ["O", 0.479, 0.2991, 0.9233], ["O", 0.6965, 0.8828, 0.9614], ["O", 0.1031, 0.1166, 0.7816], ["O", 0.9774, 0.6148, 0.7747], ["Si", 0.3495, 0.027, 0.6318], ["O", 0.8249, 0.6456, 0.8146], ["Tm", 0.594, 0.2427, 0.7467], ["O", 0.3554, 0.0185, 0.9251], ["Tm", 0.7881, 0.0725, 0.8249], ["O", 0.7988, 0.2539, 0.85], ["O", 0.6914, 0.5353, 0.9159], ["O", 0.183, 0.3172, 0.9633], ["Tm", 0.6776, 0.7364, 0.7996], ["O", 0.8689, 0.9383, 0.8095], ["O", 0.4189, 0.8983, 0.9672], ["Si", 0.3163, 0.8756, 0.9414], ["O", 0.1152, 0.5354, 0.617], ["O", 0.7953, 0.1216, 0.6224], ["O", 0.6936, 0.8415, 0.6224], ["O", 0.8205, 0.7325, 0.7661], ["O", 0.0209, 0.4575, 0.7409], ["Si", 0.7392, 0.553, 0.8419], ["O", 0.3572, 0.7958, 0.8335], ["Si", 0.7993, 0.0338, 0.9484], ["Tm", 0.3699, 0.3716, 0.7821], ["O", 0.6227, 0.5968, 0.8464], ["O", 0.5333, 0.2597, 0.7023], ["O", 0.2012, 0.1403, 0.927], ["O", 0.1508, 0.2912, 0.8638], ["O", 0.364, 0.1556, 0.968], ["O", 0.1586, 0.3473, 0.7624], ["O", 0.2272, 0.6089, 0.7782], ["Si", 0.3576, 0.0637, 0.86], ["O", 0.9687, 0.0194, 0.6232], ["O", 0.3195, 0.3191, 0.8229], ["O", 0.494, 0.0477, 0.6189], ["O", 0.9022, 0.1042, 0.7495], ["O", 0.4225, 0.6849, 0.8712], ["O", 0.2179, 0.8778, 0.6236], ["Si", 0.6511, 0.2401, 0.8428], ["O", 0.9416, 0.2214, 0.7989], ["O", 0.8041, 0.1651, 0.9637], ["O", 0.2381, 0.4887, 0.6611], ["O", 0.7846, 0.3474, 0.6162], ["O", 0.8081, 0.3842, 0.903], ["O", 0.3437, 0.0547, 0.8258], ["Si", 0.1082, 0.201, 0.9399], ["Si", 0.1905, 0.3911, 0.8911], ["Si", 0.4733, 0.3705, 0.7086], ["O", 0.1523, 0.318, 0.6218], ["Si", 0.8194, 0.9888, 0.6343], ["O", 0.6712, 0.39, 0.8339], ["Tm", 0.547, 0.6, 0.8878], ["Si", 0.5957, 0.4275, 0.9422], ["O", 0.8842, 0.6913, 0.9631], ["Si", 0.1771, 0.5035, 0.753], ["Si", 0.1132, 0.4247, 0.6392]]}, "structure_after_r2scan": {"lattice_angstrom": [[9.567, 5.524, 0.0], [-9.567, 5.524, 0.0], [0.0, 0.0, 47.98]], "sites_fractional": [["Ga", 0.0021, 0.499, 0.5861], ["Ga", 0.1718, 0.8403, 0.5865], ["Ga", 0.9975, 0.9995, 0.5861], ["Ga", 0.1636, 0.3273, 0.5831], ["Ga", 0.3136, 0.6533, 0.584], ["Ga", 0.3353, 0.1663, 0.5817], ["Ga", 0.5007, 0.5016, 0.5851], ["Ga", 0.6641, 0.8277, 0.5843], ["Ga", 0.4993, 0.0004, 0.5826], ["Ga", 0.6825, 0.3356, 0.5843], ["Ga", 0.8347, 0.6654, 0.5851], ["Ga", 0.8292, 0.162, 0.5825], ["N", 0.1619, 0.6723, 0.5707], ["N", 0.3333, 0.0002, 0.5694], ["N", 0.1652, 0.1631, 0.5708], ["N", 0.3301, 0.4969, 0.5712], ["N", 0.4915, 0.8245, 0.5735], ["N", 0.5087, 0.3356, 0.5727], ["N", 0.6657, 0.6647, 0.5709], ["N", 0.8304, 0.9968, 0.5706], ["N", 0.6668, 0.1639, 0.5696], ["N", 0.8409, 0.5038, 0.5702], ["N", 0.0027, 0.8364, 0.573], ["N", 0.9974, 0.33, 0.5716], ["Ga", 0.1654, 0.668, 0.5306], ["Ga", 0.3324, 0.999, 0.5298], ["Ga", 0.1655, 0.1654, 0.5303], ["Ga", 0.3335, 0.5, 0.5305], ["Ga", 0.4988, 0.8318, 0.5313], ["Ga", 0.5024, 0.3344, 0.5311], ["Ga", 0.667, 0.6663, 0.5307], ["Ga", 0.8334, 0.9995, 0.5304], ["Ga", 0.6667, 0.1668, 0.5298], ["Ga", 0.835, 0.5012, 0.5305], ["Ga", 0.0009, 0.8338, 0.5318], ["Ga", 0.9994, 0.3336, 0.5306], ["N", 0.0, 0.5, 0.5173], ["N", 0.1667, 0.8333, 0.5173], ["N", 0.0, 0.0, 0.5173], ["N", 0.1667, 0.3333, 0.5173], ["N", 0.3333, 0.6667, 0.5173], ["N", 0.3333, 0.1667, 0.5173], ["N", 0.5, 0.5, 0.5173], ["N", 0.6667, 0.8333, 0.5173], ["N", 0.5, 0.0, 0.5173], ["N", 0.6667, 0.3333, 0.5173], ["N", 0.8333, 0.6667, 0.5173], ["N", 0.8333, 0.1667, 0.5173], ["Ga", 0.0, 0.5, 0.4765], ["Ga", 0.1667, 0.8333, 0.4765], ["Ga", 0.0, 0.0, 0.4765], ["Ga", 0.1667, 0.3333, 0.4765], ["Ga", 0.3333, 0.6667, 0.4765], ["Ga", 0.3333, 0.1667, 0.4765], ["Ga", 0.5, 0.5, 0.4765], ["Ga", 0.6667, 0.8333, 0.4765], ["Ga", 0.5, 0.0, 0.4765], ["Ga", 0.6667, 0.3333, 0.4765], ["Ga", 0.8333, 0.6667, 0.4765], ["Ga", 0.8333, 0.1667, 0.4765], ["N", 0.1667, 0.6667, 0.4632], ["N", 0.3333, 1.0, 0.4632], ["N", 0.1667, 0.1667, 0.4632], ["N", 0.3333, 0.5, 0.4632], ["N", 0.5, 0.8333, 0.4632], ["N", 0.5, 0.3333, 0.4632], ["N", 0.6667, 0.6667, 0.4632], ["N", 0.8333, 1.0, 0.4632], ["N", 0.6667, 0.1667, 0.4632], ["N", 0.8333, 0.5, 0.4632], ["N", 0.0, 0.8333, 0.4632], ["N", 1.0, 0.3333, 0.4632], ["Ga", 0.1667, 0.6667, 0.4224], ["Ga", 0.3333, 1.0, 0.4224], ["Ga", 0.1667, 0.1667, 0.4224], ["Ga", 0.3333, 0.5, 0.4224], ["Ga", 0.5, 0.8333, 0.4224], ["Ga", 0.5, 0.3333, 0.4224], ["Ga", 0.6667, 0.6667, 0.4224], ["Ga", 0.8333, 1.0, 0.4224], ["Ga", 0.6667, 0.1667, 0.4224], ["Ga", 0.8333, 0.5, 0.4224], ["Ga", 0.0, 0.8333, 0.4224], ["Ga", 1.0, 0.3333, 0.4224], ["N", 0.0, 0.5, 0.409], ["N", 0.1667, 0.8333, 0.409], ["N", 0.0, 0.0, 0.409], ["N", 0.1667, 0.3333, 0.409], ["N", 0.3333, 0.6667, 0.409], ["N", 0.3333, 0.1667, 0.409], ["N", 0.5, 0.5, 0.409], ["N", 0.6667, 0.8333, 0.409], ["N", 0.5, 0.0, 0.409], ["N", 0.6667, 0.3333, 0.409], ["N", 0.8333, 0.6667, 0.409], ["N", 0.8333, 0.1667, 0.409], ["Ga", 0.0, 0.5, 0.3683], ["Ga", 0.1667, 0.8333, 0.3683], ["Ga", 0.0, 0.0, 0.3683], ["Ga", 0.1667, 0.3333, 0.3683], ["Ga", 0.3333, 0.6667, 0.3683], ["Ga", 0.3333, 0.1667, 0.3683], ["Ga", 0.5, 0.5, 0.3683], ["Ga", 0.6667, 0.8333, 0.3683], ["Ga", 0.5, 0.0, 0.3683], ["Ga", 0.6667, 0.3333, 0.3683], ["Ga", 0.8333, 0.6667, 0.3683], ["Ga", 0.8333, 0.1667, 0.3683], ["N", 0.1667, 0.6667, 0.3549], ["N", 0.3333, 1.0, 0.3549], ["N", 0.1667, 0.1667, 0.3549], ["N", 0.3333, 0.5, 0.3549], ["N", 0.5, 0.8333, 0.3549], ["N", 0.5, 0.3333, 0.3549], ["N", 0.6667, 0.6667, 0.3549], ["N", 0.8333, 1.0, 0.3549], ["N", 0.6667, 0.1667, 0.3549], ["N", 0.8333, 0.5, 0.3549], ["N", 0.0, 0.8333, 0.3549], ["N", 1.0, 0.3333, 0.3549], ["H", 0.3333, 1.0, 0.3337], ["H", 0.1667, 0.1667, 0.3337], ["H", 0.3333, 0.5, 0.3337], ["H", 0.5, 0.8333, 0.3337], ["H", 0.6667, 0.6667, 0.3337], ["H", 0.6667, 0.1667, 0.3337], ["H", 0.8333, 0.5, 0.3337], ["H", 0.0, 0.8333, 0.3337], ["H", 1.0, 0.3333, 0.3337], ["Ga", 0.9984, 0.499, 0.0004], ["Ga", 0.1643, 0.8319, 0.0005], ["Ga", 0.9976, 0.0041, 0.0009], ["Ga", 0.1694, 0.3358, 0.0], ["Ga", 0.3412, 0.6857, 0.001], ["Ga", 0.3384, 0.1651, 0.0036], ["Ga", 0.503, 0.4993, 0.9972], ["Ga", 0.6707, 0.8353, 0.0009], ["Ga", 0.4885, 0.9917, 0.0], ["Ga", 0.6641, 0.3342, 0.9996], ["Ga", 0.8334, 0.6636, 0.9996], ["Ga", 0.8286, 0.1686, 0.0011], ["N", 0.1673, 0.6679, 0.0137], ["N", 0.3264, 0.991, 0.0157], ["N", 0.1683, 0.1659, 0.0134], ["N", 0.3378, 0.5095, 0.0105], ["N", 0.5096, 0.8378, 0.0155], ["N", 0.5006, 0.3378, 0.0146], ["N", 0.6681, 0.6662, 0.0123], ["N", 0.8358, 0.0041, 0.0145], ["N", 0.6575, 0.1633, 0.0126], ["N", 0.8332, 0.4989, 0.0144], ["N", 0.0, 0.8376, 0.0125], ["N", 0.0006, 0.3335, 0.013], ["Ga", 0.1667, 0.6668, 0.0542], ["Ga", 0.3326, 0.9981, 0.0552], ["Ga", 0.1665, 0.1661, 0.0543], ["Ga", 0.3352, 0.502, 0.0529], ["Ga", 0.5017, 0.8343, 0.055], ["Ga", 0.5014, 0.3353, 0.0544], ["Ga", 0.6666, 0.666, 0.0533], ["Ga", 0.8334, 0.0004, 0.0546], ["Ga", 0.6645, 0.1662, 0.0536], ["Ga", 0.833, 0.4997, 0.0541], ["Ga", 0.0001, 0.8339, 0.0538], ["Ga", 0.0, 0.3336, 0.0538], ["N", 0.0, 0.5, 0.0675], ["N", 0.1667, 0.8333, 0.0675], ["N", 0.0, 0.0, 0.0675], ["N", 0.1667, 0.3333, 0.0675], ["N", 0.3333, 0.6667, 0.0675], ["N", 0.3333, 0.1667, 0.0675], ["N", 0.5, 0.5, 0.0675], ["N", 0.6667, 0.8333, 0.0675], ["N", 0.5, 0.0, 0.0675], ["N", 0.6667, 0.3333, 0.0675], ["N", 0.8333, 0.6667, 0.0675], ["N", 0.8333, 0.1667, 0.0675], ["Ga", 0.0, 0.5, 0.1083], ["Ga", 0.1667, 0.8333, 0.1083], ["Ga", 0.0, 0.0, 0.1083], ["Ga", 0.1667, 0.3333, 0.1083], ["Ga", 0.3333, 0.6667, 0.1083], ["Ga", 0.3333, 0.1667, 0.1083], ["Ga", 0.5, 0.5, 0.1083], ["Ga", 0.6667, 0.8333, 0.1083], ["Ga", 0.5, 0.0, 0.1083], ["Ga", 0.6667, 0.3333, 0.1083], ["Ga", 0.8333, 0.6667, 0.1083], ["Ga", 0.8333, 0.1667, 0.1083], ["N", 0.1667, 0.6667, 0.1216], ["N", 0.3333, 1.0, 0.1216], ["N", 0.1667, 0.1667, 0.1216], ["N", 0.3333, 0.5, 0.1216], ["N", 0.5, 0.8333, 0.1216], ["N", 0.5, 0.3333, 0.1216], ["N", 0.6667, 0.6667, 0.1216], ["N", 0.8333, 1.0, 0.1216], ["N", 0.6667, 0.1667, 0.1216], ["N", 0.8333, 0.5, 0.1216], ["N", 0.0, 0.8333, 0.1216], ["N", 1.0, 0.3333, 0.1216], ["Ga", 0.1667, 0.6667, 0.1624], ["Ga", 0.3333, 1.0, 0.1624], ["Ga", 0.1667, 0.1667, 0.1624], ["Ga", 0.3333, 0.5, 0.1624], ["Ga", 0.5, 0.8333, 0.1624], ["Ga", 0.5, 0.3333, 0.1624], ["Ga", 0.6667, 0.6667, 0.1624], ["Ga", 0.8333, 1.0, 0.1624], ["Ga", 0.6667, 0.1667, 0.1624], ["Ga", 0.8333, 0.5, 0.1624], ["Ga", 0.0, 0.8333, 0.1624], ["Ga", 1.0, 0.3333, 0.1624], ["N", 0.0, 0.5, 0.1757], ["N", 0.1667, 0.8333, 0.1757], ["N", 0.0, 0.0, 0.1757], ["N", 0.1667, 0.3333, 0.1757], ["N", 0.3333, 0.6667, 0.1757], ["N", 0.3333, 0.1667, 0.1757], ["N", 0.5, 0.5, 0.1757], ["N", 0.6667, 0.8333, 0.1757], ["N", 0.5, 0.0, 0.1757], ["N", 0.6667, 0.3333, 0.1757], ["N", 0.8333, 0.6667, 0.1757], ["N", 0.8333, 0.1667, 0.1757], ["Ga", 0.0, 0.5, 0.2165], ["Ga", 0.1667, 0.8333, 0.2165], ["Ga", 0.0, 0.0, 0.2165], ["Ga", 0.1667, 0.3333, 0.2165], ["Ga", 0.3333, 0.6667, 0.2165], ["Ga", 0.3333, 0.1667, 0.2165], ["Ga", 0.5, 0.5, 0.2165], ["Ga", 0.6667, 0.8333, 0.2165], ["Ga", 0.5, 0.0, 0.2165], ["Ga", 0.6667, 0.3333, 0.2165], ["Ga", 0.8333, 0.6667, 0.2165], ["Ga", 0.8333, 0.1667, 0.2165], ["N", 0.1667, 0.6667, 0.2299], ["N", 0.3333, 1.0, 0.2299], ["N", 0.1667, 0.1667, 0.2299], ["N", 0.3333, 0.5, 0.2299], ["N", 0.5, 0.8333, 0.2299], ["N", 0.5, 0.3333, 0.2299], ["N", 0.6667, 0.6667, 0.2299], ["N", 0.8333, 1.0, 0.2299], ["N", 0.6667, 0.1667, 0.2299], ["N", 0.8333, 0.5, 0.2299], ["N", 0.0, 0.8333, 0.2299], ["N", 1.0, 0.3333, 0.2299], ["H", 0.3333, 1.0, 0.2511], ["H", 0.1667, 0.1667, 0.2511], ["H", 0.3333, 0.5, 0.2511], ["H", 0.5, 0.8333, 0.2511], ["H", 0.6667, 0.6667, 0.2511], ["H", 0.6667, 0.1667, 0.2511], ["H", 0.8333, 0.5, 0.2511], ["H", 0.0, 0.8333, 0.2511], ["H", 1.0, 0.3333, 0.2511], ["O", 0.3249, 0.1508, 0.6205], ["O", 0.4596, 0.538, 0.7877], ["O", 0.8782, 0.5517, 0.7225], ["Si", 0.8165, 0.2628, 0.6403], ["O", 0.2781, 0.7136, 0.9232], ["O", 0.0662, 0.2223, 0.9153], ["Tm", 0.3399, 0.3226, 0.646], ["Si", 0.9942, 0.6503, 0.9497], ["O", 0.7001, 0.2209, 0.6642], ["Si", 0.5623, 0.2338, 0.6705], ["Tm", 0.7762, 0.6609, 0.7252], ["O", 0.2812, 0.1242, 0.8728], ["Si", 0.3642, 0.1283, 0.9387], ["Si", 0.7148, 0.8327, 0.6869], ["O", 0.0118, 0.5271, 0.9631], ["O", 0.6257, 0.8352, 0.7717], ["O", 0.0364, 0.8184, 0.8002], ["Si", 0.7234, 0.9179, 0.889], ["Tm", 0.3861, 0.55, 0.6977], ["Si", 0.429, 0.0402, 0.8044], ["O", 0.7351, 0.3378, 0.756], ["O", 0.1005, 0.4347, 0.8883], ["O", 0.0814, 0.0219, 0.8375], ["Si", 0.4792, 0.7769, 0.8524], ["O", 0.3351, 0.413, 0.904], ["Si", 0.7063, 0.9494, 0.7472], ["O", 0.5068, 0.112, 0.8696], ["O", 0.5859, 0.0891, 0.8194], ["O", 0.7969, 0.9775, 0.6686], ["O", 0.5265, 0.4837, 0.9597], ["O", 0.4798, 0.504, 0.6229], ["Tm", 0.8907, 0.2353, 0.8909], ["O", 0.1472, 0.8008, 0.9583], ["Si", 0.0111, 0.948, 0.8087], ["O", 0.627, 0.0283, 0.737], ["O", 0.5648, 0.5124, 0.7143], ["O", 0.7181, 0.8535, 0.7205], ["O", 0.4085, 0.2698, 0.7427], ["O", 0.5597, 0.7219, 0.6759], ["O", 0.9749, 0.3486, 0.652], ["O", 0.4075, 0.9245, 0.7818], ["O", 0.2709, 0.5199, 0.7318], ["O", 0.6923, 0.7687, 0.898], ["O", 0.6879, 0.3673, 0.9625], ["O", 0.7675, 0.023, 0.9173], ["Tm", 0.22, 0.6662, 0.8813], ["Tm", 0.6693, 0.601, 0.6488], ["Si", 0.9122, 0.6696, 0.7892], ["O", 0.352, 0.3316, 0.6906], ["O", 0.5787, 0.795, 0.8261], ["O", 0.9657, 0.0405, 0.9575], ["Tm", 0.3959, 0.7266, 0.792], ["O", 0.8355, 0.5539, 0.8696], ["Si", 0.8884, 0.4618, 0.7482], ["O", 0.4487, 0.1758, 0.7877], ["O", 0.5666, 0.3654, 0.6547], ["O", 0.9715, 0.6284, 0.9161], ["O", 0.5874, 0.9112, 0.872], ["O", 0.4125, 0.0892, 0.6641], ["O", 0.8494, 0.023, 0.8692], ["O", 0.7984, 0.7461, 0.6827], ["Si", 0.2057, 0.1701, 0.8491], ["Si", 0.9928, 0.1512, 0.7756], ["O", 0.2537, 0.8689, 0.8782], ["O", 0.8172, 0.6354, 0.6215], ["Si", 0.8254, 0.5048, 0.9019], ["O", 0.4797, 0.2718, 0.9247], ["O", 0.6921, 0.8629, 0.9633], ["O", 0.0769, 0.0662, 0.7837], ["O", 0.9588, 0.5708, 0.7748], ["Si", 0.361, 0.0295, 0.6323], ["O", 0.8053, 0.5904, 0.8154], ["Tm", 0.5488, 0.1607, 0.7495], ["O", 0.3658, 0.9898, 0.9284], ["Tm", 0.7676, 0.0271, 0.8281], ["O", 0.7785, 0.2082, 0.8539], ["O", 0.6882, 0.5074, 0.916], ["O", 0.1805, 0.3052, 0.9636], ["Tm", 0.6577, 0.6836, 0.8021], ["O", 0.8462, 0.89, 0.8122], ["O", 0.3907, 0.8459, 0.9712], ["Si", 0.3029, 0.8376, 0.9427], ["O", 0.1483, 0.5406, 0.6157], ["O", 0.8053, 0.1212, 0.624], ["O", 0.6934, 0.838, 0.6223], ["O", 0.8075, 0.6939, 0.7688], ["O", 0.0004, 0.4104, 0.7426], ["Si", 0.7253, 0.509, 0.8439], ["O", 0.3397, 0.7529, 0.8369], ["Si", 0.7984, 0.0114, 0.9503], ["Tm", 0.346, 0.3167, 0.7842], ["O", 0.6153, 0.5619, 0.8483], ["O", 0.5512, 0.259, 0.7038], ["O", 0.2074, 0.1055, 0.9369], ["O", 0.1372, 0.2522, 0.865], ["O", 0.4062, 0.1392, 0.9711], ["O", 0.1344, 0.2986, 0.765], ["O", 0.2029, 0.5596, 0.7815], ["Si", 0.3363, 0.0172, 0.8639], ["O", 0.9686, 0.01, 0.6237], ["O", 0.3045, 0.2702, 0.8255], ["O", 0.5039, 0.0496, 0.6189], ["O", 0.8748, 0.0584, 0.7524], ["O", 0.413, 0.648, 0.8742], ["O", 0.2286, 0.8802, 0.6239], ["Si", 0.6301, 0.1936, 0.8471], ["O", 0.9202, 0.1751, 0.8019], ["O", 0.8041, 0.1467, 0.9637], ["O", 0.2531, 0.475, 0.6621], ["O", 0.8024, 0.3492, 0.6147], ["O", 0.8069, 0.3547, 0.9051], ["O", 0.3214, 0.0009, 0.8298], ["Si", 0.1124, 0.1745, 0.9432], ["Si", 0.1823, 0.3473, 0.8928], ["Si", 0.4657, 0.3423, 0.7137], ["O", 0.1596, 0.3115, 0.6217], ["Si", 0.8203, 0.9814, 0.6352], ["O", 0.6471, 0.343, 0.8391], ["Tm", 0.5374, 0.5627, 0.8898], ["Si", 0.5954, 0.4058, 0.9429], ["O", 0.8762, 0.6767, 0.9628], ["Si", 0.1529, 0.4553, 0.7558], ["Si", 0.1331, 0.4258, 0.6392]]}, "definitions": "The barrier for holes is the channel's valence edge less the insulator's, and that for electrons is the insulator's conduction edge less the channel's. By our own rule, the glass's valence edge passes over one filled level for every 20 anions, which in oxides usually puts it 0.2 to 0.7 eV under the highest, and with nitrogen can put it further. Its conduction edge passes over up to as many empty levels that are spread over fewer than ten atoms.", "run_times": ["r²SCAN and HSE06 on the channel's crystal in our DFT code (4 atoms): 11 s on 16 vCPUs (Intel Xeon).", "melt, quench and vibrations of the glass with PET-MAD, 6 runs (114 atoms): 1,681 to 2,098 s each on 4 vCPUs (AMD EPYC, Intel Xeon).", "r²SCAN relaxation of the glass in our DFT code, 6 runs (114 atoms): 259 to 914 s each on 16 vCPUs (AMD EPYC, Intel Xeon).", "levels of the glass in our DFT code, once with HSE06 and twice with dielectric-dependent PBE0, 6 runs (114 atoms): 216 to 539 s each on 16 vCPUs (AMD EPYC, Intel Xeon).", "melt and quench of the insulator on the channel with PET-MAD, 10 runs (291 atoms): 1,097 to 1,828 s each on 16 vCPUs (AMD EPYC, Intel Xeon).", "r²SCAN relaxation of the stack in our DFT code, 10 runs (381 atoms): 463 to 1,417 s each on 16 vCPUs (AMD EPYC, Intel Xeon)."]}